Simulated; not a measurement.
{"formula": "C22H13F", "space_group": "P2_1", "property": "refractive index and optical absorption", "method": {"name": "r²SCAN+rVV10 by independent particles, moved to HSE06's gap, without excitons, local fields, phonons or spin–orbit coupling", "program": "dft", "known_error": "In our tests on three crystals of molecules or rare-gas atoms the refractive index was 6 to 9% too high, partly because their relaxed cells are denser than the measured ones."}, "notes": ["Local fields, which are strong in a molecule or a molecular ion, would lower the index most along its bonds, and can halve the birefringence.", "The onsets rest on HSE06's gap, which is too narrow in such crystals, and leave out excitons, which lower a real edge and so take back much of that error, or reverse it. In our two tests, that gap lay 0.3 and 0.4 eV above the measured edge of absorption.", "Coordinates of k are in the reciprocal axes of the conventional cell.", "The remaining notes are on the crystal's structure and ground state.", "In a crystal of molecules, the gap in r²SCAN+rVV10 was typically 35 to 45% narrower than by G₀W₀ in our tests."], "values": {"refractive_index_at_long_wavelengths": 2.03, "electronic_permittivity": 4.11, "refractive_index_at_589_nm": 2.18, "refractive_index_at_589_nm_by_polarisation": {"at 25° from c": 1.97, "along b": 2.07, "at 40° from a": 2.46}, "birefringence_at_long_wavelengths": 0.402, "birefringence_at_589_nm": 0.488, "abbe_number": 7.9, "onset_of_direct_absorption_at_1_per_μm_eV": 3.33, "onset_above_band_gap_eV": 0.24, "onset_of_direct_absorption_at_10_per_μm_eV": 3.38, "direct_absorption_at_589_nm_per_μm": 0, "efficiency_of_an_ideal_solar_cell_0.5_μm_thick_by_direct_absorption_percent": 1.9}, "structure": {"cell": {"a": 9.095, "b": 5.188, "c": 14.577, "beta": 104.55}, "sites": [["C", "2a", 0.0379, 0, 0.368], ["C", "2a", 0.0543, 0.6277, 0.2636], ["C", "2a", 0.065, 0.2617, 0.1575], ["C", "2a", 0.0831, 0.8145, 0.8975], ["C", "2a", 0.1006, 0.1594, 0.7836], ["C", "2a", 0.1091, 0.1779, 0.4379], ["C", "2a", 0.1261, 0.8009, 0.3407], ["C", "2a", 0.1248, 0.5101, 0.6726], ["C", "2a", 0.1307, 0.4226, 0.2296], ["C", "2a", 0.1463, 0.6738, 0.9809], ["C", "2a", 0.1636, 0.0263, 0.8716], ["C", "2a", 0.1939, 0.3275, 0.7423], ["C", "2a", 0.2179, 0.6887, 0.6413], ["C", "2a", 0.2621, 0.1647, 0.4812], ["C", "2a", 0.2799, 0.7509, 0.0422], ["C", "2a", 0.2824, 0.7917, 0.387], ["C", "2a", 0.2957, 0.1085, 0.9392], ["C", "2a", 0.349, 0.9699, 0.455], ["C", "2a", 0.3518, 0.9766, 0.0225], ["C", "2a", 0.3536, 0.305, 0.7653], ["C", "2a", 0.374, 0.6779, 0.672], ["C", "2a", 0.4426, 0.4774, 0.7315], ["H", "2a", 0.0434, 0.3304, 0.459], ["H", "2a", 0.0847, 0.5079, 0.9969], ["H", "2a", 0.1304, 0.104, 0.139], ["H", "2a", 0.1681, 0.8361, 0.5906], ["H", "2a", 0.3124, 0.3038, 0.5355], ["H", "2a", 0.3263, 0.642, 0.1065], ["H", "2a", 0.3534, 0.6448, 0.3687], ["H", "2a", 0.3501, 0.2864, 0.9279], ["H", "2a", 0.4068, 0.1446, 0.8083], ["H", "2a", 0.4505, 0.0516, 0.0736], ["H", "2a", 0.4428, 0.8183, 0.6469], ["H", "2a", 0.4698, 0.9575, 0.4878], ["H", "2a", 0.4349, 0.9564, 0.25], ["F", "2a", 0.2783, 0.3729, 0.2718]], "relaxed_in": "r²SCAN+rVV10", "starting_structure": "a measured one from the Crystallography Open Database"}, "ground_state": {"method": "r²SCAN+rVV10", "program": "dft", "energy_above_hull_meV_per_atom": 170, "magnetic_order": "none"}, "notes_on_the_results": {"notes": ["Every transition is moved up by 0.58 eV, which makes the least direct gap 3.33 eV, as in HSE06. The band gap in HSE06 is 3.09 eV, and without phonons nothing is absorbed between the two.", "The transition across r²SCAN+rVV10's least direct gap, at the zone-boundary point k = (0.5, 0, −0.5), is weak: its Kane energy 2|p|²/m is 0.13 eV, as a mean over polarisations. The first transition at that point whose mean Kane energy is 1 eV or more lies 0.12 eV higher. But absorption is strong just above that gap, so the transition across the least direct gap doesn't describe the edge.", "The polarisations' onsets lie close together: their spread, from where one reaches 1 per μm to where all do, is 0.04 eV.", "Up to 10 eV, the mean ε₂, smoothed by 0.1 eV, has peaks of 5.2 at 3.5 eV, 7.7 at 3.8 eV, 2.7 at 5.4 eV and 3.7 at 6.0 eV.", "Sunlight (AM1.5G) offers 1.4 mA/cm² above the band gap of 3.09 eV, of which a film 500 nm thick on a mirror, with no reflection at its front, absorbs 0.8 by direct transitions. With only the radiative loss of a perfect absorber with that gap, a film's efficiency would be 1.9%.", "The remaining notes are on the crystal's structure and ground state.", "Its volume ends 6% smaller than in the measured structure from which it began. The calculation leaves out thermal and zero-point expansion."]}, "run_times": {"this_property": ["HSE06 single point with band energies (72 atoms, 18 k-points, bands at 7 k-points): 70 s on 32 vCPUs (Intel Xeon).", "r²SCAN+rVV10 single point with independent-particle optics (72 atoms, 24 k-points, 12-point k-mesh for the optics, 274 bands, k·p interpolation between the k-points): 39 s on 16 vCPUs (AMD EPYC).", "r²SCAN+rVV10 single point with independent-particle optics (72 atoms, 24 k-points, 1 k-point for the optics, 99 empty bands): 28 s on 16 vCPUs (AMD EPYC).", "Together these used 55 vCPU-minutes."]}}